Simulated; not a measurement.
{"formula": "CaLa2YCo", "space_group": "P4/mmm", "property": "plasma frequency and Fermi velocity", "method": {"name": "r²SCAN", "program": "The DFT code and BoltzTraP2 26.3.1", "known_error": "In our tests on 28 metals, its plasma frequencies missed the measured ones by 13% in the median and were mostly too high, most of all in the magnets Fe and FeSn, at 1.7 and 2.6 times the measured."}, "notes": ["BoltzTraP2 interpolated the bands from 294 irreducible k-points. The sums over the Fermi surface are at 300 K, without spin–orbit coupling. The plasma frequency is Drude's, unscreened. All electrons are taken to have one mean free path λ, which isn't calculated. Correlations that make electrons heavier are left out.", "The remaining notes are on the crystal's structure and ground state.", "r²SCAN puts the magnetic metals Cr, Fe and Co too low in energy beside many of their compounds, so one that has been made can seem unstable, most of all where that element is among its competing phases."], "structure": {"cell": {"a": 5.387, "c": 5.695}, "sites": [["Ca", "1a", 0, 0, 0], ["La", "2e", 0, 0.5, 0.5], ["Y", "1c", 0.5, 0.5, 0], ["Co", "1d", 0.5, 0.5, 0.5]], "relaxed_in": "r²SCAN", "starting_structure": "a calculated one from the Alexandria database"}, "values": {"plasma_frequency_eV": 3.01, "rms_fermi_velocity_1e5_m_per_s": 3.05, "resistivity_times_mean_free_path_1e-16_ohm_m2": 18.1, "lowest_plasma_frequency_eV": 2.95, "highest_plasma_frequency_eV": 3.14, "resistivity_times_mean_free_path_along_best_axis_1e-16_ohm_m2": 16.1, "resistivity_times_mean_free_path_along_worst_axis_1e-16_ohm_m2": 19.3}, "ground_state": {"method": "r²SCAN", "program": "dft", "energy_above_hull_meV_per_atom": 73, "magnetic_order": "none"}, "notes_on_the_results": {"notes": ["The plasma frequency is 2.95 eV in the ab plane and 3.14 along c, with a root mean square of 3.01. On their own k-mesh, these sums have 1.23 states per eV and atom at the Fermi level.", "The resistivity times λ is 19.3 × 10⁻¹⁶ Ω m² in the ab plane and 16.1 along c, with a harmonic mean of 18.1."]}, "run_times": {"this_property": ["r²SCAN single point with band energies, 2 runs (5 atoms, 250 k-points): 11 s (bands at 58 k-points) and 17 s (bands at 128 k-points) on 4 vCPUs (AMD EPYC).", "r²SCAN single point with band energies, 3 runs (5 atoms, 250 k-points): from 7 s (bands at 294 k-points) to 12 s (bands at 320 k-points) on 16 vCPUs (AMD EPYC), summing to 30 s.", "BoltzTraP2, band interpolation and Boltzmann transport, 3 runs (5 atoms, 6 bands): from 2 s (58 irreducible k-points) to 4 s (294 irreducible k-points) on 4 vCPUs (Intel Xeon), summing to 9 s.", "Together these used 10 vCPU-minutes."]}}